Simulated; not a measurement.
{"formula": "Zn2TeS", "space_group": "P-4m2", "property": "elastic stiffness", "method": {"name": "r²SCAN, from the stresses under strains of about 1% with the atoms relaxed, at 0 K", "program": "dft", "known_error": "In our tests of r²SCAN on semiconductors and insulators without moments, the bulk modulus was typically 6% from the measured one (167 crystals), and the shear modulus 4%, mostly too high (57)."}, "notes": ["The constants are the independent ones, in Voigt's notation, with x along a and y in the plane of a and b.", "The first three moduli are a polycrystal's, as Hill's means of Reuss's and Voigt's bounds, and they give the sound speeds and the Debye temperature. The hydrostatic bulk modulus is a single crystal's, in the limit of zero pressure. The minimum conductivity is Cahill's estimate of what vibrations alone would carry in the same solid fully disordered, at high temperature, and isn't the crystal's.", "An elastically stable crystal can still have unstable vibrations.", "The values leave out spin–orbit coupling.", "The remaining notes are on the crystal's structure and ground state.", "The gap in r²SCAN is typically 20 to 30% too narrow, by our tests.", "With spin–orbit coupling a gap in r²SCAN is usually too narrow, so it needn't be nearer the real one than the gap without."], "values": {"bulk_modulus_GPa": 61.1, "shear_modulus_GPa": 29.2, "young_modulus_GPa": 75.5, "poisson_ratio": 0.29, "elastically_stable": true, "elastic_constants_GPa": {"C11": 110, "C12": 26.6, "C13": 48.3, "C33": 84.3, "C44": 38.3, "C66": 18.8}, "density_g_per_cm3": 5.06, "hydrostatic_bulk_modulus_GPa": 61.1, "bulk_modulus_bounds_GPa": [61.1, 61.1], "shear_modulus_bounds_GPa": [27.3, 31.1], "universal_anisotropy_index": 0.69, "bulk_over_shear_modulus": 2.09, "young_moduli_along_x_y_z_GPa": [81.8, 81.8, 50.0], "linear_compressibilities_along_x_y_z_per_TPa": [5.29, 5.29, 5.8], "longitudinal_sound_speed_km_per_s": 4.45, "transverse_sound_speed_km_per_s": 2.4, "mean_sound_speed_km_per_s": 2.68, "debye_temperature_K": 277, "minimum_lattice_thermal_conductivity_W_per_m_K": 0.62}, "structure": {"cell": {"a": 4.081, "c": 5.728}, "sites": [["Zn", "2g", 0, 0.5, 0.2813], ["Te", "1a", 0, 0, 0], ["S", "1c", 0.5, 0.5, 0.5]], "relaxed_in": "r²SCAN", "starting_structure": "a calculated one from the Open Quantum Materials Database"}, "ground_state": {"method": "r²SCAN", "program": "dft", "energy_above_hull_meV_per_atom": 68, "magnetic_order": "none"}, "run_times": {"this_property": ["r²SCAN relaxation in a fixed cell for the elastic constants, 4 runs (4 atoms, 245 k-points): from 10 s (2 steps) to 18 s (4 steps) on 4 vCPUs (AMD EPYC), summing to 56 s."]}}